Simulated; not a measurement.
{"formula": "SrPdIn2", "space_group": "Cmcm", "property": "optical response and colour of a metal", "method": {"name": "r²SCAN", "program": "dft", "known_error": "In our tests on 21 metals, its reflectance near 633 nm missed the measured one by 4 percentage points in the median, but by 19 to 28 in copper, TiN and AuAl₂, and in an earlier test by 38 in VN."}, "notes": ["The spectrum is that of independent particles, without local fields or spin–orbit coupling. The free electrons' damping isn't calculated, but taken as 0.1 eV. The transitions between bands are smeared by 0.1 eV, and their lifetimes, which would smooth peaks and dips, are left out.", "A reflectance is a flat surface's at normal incidence, and the colour is that of its mirror reflection in daylight. They and ε are means over polarisations. The film is free-standing and has that mean ε, and the sunlight is AM1.5G. The sphere is far smaller than the wavelength, and a value for a range is a mean over photon energy. The dip is the lowest clear local minimum from 390 to 750 nm, and its place is only rough.", "The lowest plasmon is taken as the first energy at which ε₁ rises through zero with an ε₂ under 2, or under 5 if that zero is sharp. The strongest peak of energy loss can lie far higher. Over 8 eV ε₁ often grazes zero, so the plasmon can be many eV wide, and another zero could have counted. Its energy hasn't been tested against measurement."], "values": {"unscreened_plasma_energy_of_free_electrons_eV": 4.42, "least_unscreened_plasma_energy_over_polarisations_eV": 3.86, "polarisation_of_plasmon_and_onset": "along c", "lowest_plasmon_eV": 10.92, "interband_onset_eV": null, "reflectance_percent": {"450 nm": 52, "550 nm": 52, "633 nm": 51, "650 nm": 52}, "permittivity_at_633_nm": {"ε1": -1.7, "ε2": 14}, "dip_in_reflectance": {"wavelength_nm": 610, "reflectance_percent": 50}, "interband_ε2": {"0.5 eV": 37, "0.75 eV": 32, "1 eV": 32, "1.25 eV": 28, "1.5 eV": 18, "2 eV": 14, "3 eV": 12, "5 eV": 3.7}, "plasmonic_quality_−ε1/ε2_at_633_nm": 0.12, "colour_CIELAB": {"L*": 77, "a*": -2, "b*": -1, "C*": 2}, "sunlight_absorbed_by_an_opaque_piece_percent": 40, "daylight_through_a_10_nm_film_percent": 28, "width_of_hyperbolic_range_eV": 0.0, "absorption_of_a_small_sphere_in_water_um2_per_um3": {"400 to 700 nm": 19, "700 to 1350 nm": 6.1}, "mean_interband_ε2_from_800_to_2500_nm": 29}, "structure": {"cell": {"a": 4.532, "b": 10.999, "c": 7.931}, "sites": [["Sr", "4c", 0, 0.0592, 0.25], ["Pd", "4c", 0, 0.7801, 0.25], ["In", "8f", 0, 0.3462, 0.0548]], "relaxed_in": "r²SCAN", "starting_structure": "a calculated one from the Materials Project"}, "ground_state": {"method": "r²SCAN", "program": "dft", "energy_above_hull_meV_per_atom": 0, "magnetic_order": "none"}, "notes_on_the_results": {"notes": ["The free electrons' plasma energy is 4.42 eV (4.3 along a, 3.9 along b and 5.1 along c). The plasmon is given for light polarised along c, where the crystal conducts best. That polarisation's ε₁ first rises through zero at 2.55 eV, but with an ε₂ of 12 that is too damped to count as a plasmon. The lowest zero that is sharp, or has little loss, is the plasmon at 10.92 eV.", "For light polarised along c, the ε₂ of the transitions between bands is already over 1 at 0.3 eV, the lowest energy that is looked at, so no onset is given. A clear window, in which it stays under 1 just above the plasmon, is looked for only where the plasmon lies under 5 eV.", "At 633 nm, by axis, ε is 0.07 + 12i along a, −1.5 + 21i along b and −3.6 + 9.9i along c. Depending on the polarisation, it reflects 45% along a, 56% along b and 51% along c, a contrast of 11 points.", "The absorption of a small sphere of it in water has no strong, clear peak between 0.5 and 5 eV, but rises to 109 μm² per μm³ by 5 eV. The sphere's plasmon needs ε₁ near −3.5 and a small ε₂.", "From 1.96 eV to 2.26 eV, ε₁ is negative for one polarisation and positive for another, and that is the widest of several such stretches. But to count as hyperbolic it has to be larger in size than ε₂ in both, and no such range is 0.05 eV wide. Within that stretch it comes nearest at 2.08 eV, where ε is 1.8 + 14i along a, −2.6 + 21i along b and −1.5 + 11i along c."]}, "run_times": {"this_property": ["r²SCAN single point with independent-particle optics (8 atoms, 288 k-points, 76 empty bands): 17 min on 4 vCPUs (AMD EPYC)."]}}